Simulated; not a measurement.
{"formula": "BaCuScTe2Se", "space_group": "Cmcm", "property": "point defect", "of": {"defect": "Te vacancy"}, "method": {"name": "DD-RSH-CAM supercell at one k-point, with the atoms held where r²SCAN+rVV10 left them after a search in PBEsol, and corrected for its size", "program": "VASP 6.6.1, with our DFT code for the band gap and the permittivities, our DFT code for the step to the valence-band top, and pydefect 0.10.1 for the correction", "known_error": "Seven anion vacancies' levels were 0.2 eV from measured ones on average. Any check of this hybrid's levels against measurement, here or in the notes, used r²SCAN's step from the supercell's highest filled level to the valence-band top. None was repeated with the hybrid's own step, which is used here. That step is calculated in our DFT code, and is taken to be the same in VASP."}, "notes": ["Charges from +2 to 0 were calculated, in a supercell of 48 atoms whose images lie 9.6 Å apart. There, at one mean-value k-point, away from Γ, VASP relaxed six defect structures with PBEsol, and then, with r²SCAN+rVV10, the best at each charge that the defect held. A relaxation stops, often at its first step in the second functional, once it is predicted to gain under 4 meV more in the first or 8 meV in the second, and that gain is counted. One that runs out of steps may have up to 50 meV left. The size correction (after Kumagai and Oba) uses a static permittivity of 15 to 25 by axis.", "Only the nearest neighbours are listed, so longer bonds may be left out.", "The remaining notes are on the crystal's structure and ground state.", "r²SCAN+rVV10 puts Cu's and Ag's filled d levels too high, so such a compound's gap is typically 0.6 to 1.1 eV too narrow, and can close.", "With spin–orbit coupling a gap in r²SCAN+rVV10 is usually too narrow, so it needn't be nearer the real one than the gap without."], "caution": "Some of these results are doubtful; see the notes after them.", "structure": {"cell": {"a": 4.225, "b": 14.522, "c": 10.556}, "sites": [["Ba", "4c", 0, 0.2656, 0.25], ["Cu", "4c", 0, 0.5277, 0.25], ["Sc", "4a", 0, 0, 0], ["Te", "8f", 0, 0.3652, 0.5535], ["Se", "4c", 0, 0.9393, 0.25]], "relaxed_in": "r²SCAN+rVV10", "starting_structure": "a calculated one from the Open Quantum Materials Database"}, "values": {"host_band_gap_eV": 1.22, "stable_charges": [2, 0], "further_charges_may_be_stable": true, "transition_levels": [{"charges": "+2/0", "above_valence_band_eV": 0.87, "below_conduction_band_eV": 0.35}]}, "ground_state": {"method": "r²SCAN+rVV10", "program": "our DFT code", "energy_above_hull_meV_per_atom": 4, "magnetic_order": "none"}, "notes_on_the_results": {"notes": ["VASP then ran DD-RSH-CAM on two of the defect's structures and on the perfect cell, with the atoms held. Those are the states that were stable in r²SCAN or might become so, and the hybrid hasn't tested any other charge. The valence-band top is the perfect cell's highest level, moved by DD-RSH-CAM's own step from its k-point to the true top, and the gap of 1.2 eV is DD-RSH-CAM's by our DFT code. These values leave out spin–orbit coupling, which narrows the ground state's gap by 0.14 eV. The step from the perfect cell's highest filled level to the valence-band top is 0.37 eV, by two DD-RSH-CAM runs in our DFT code on r²SCAN+rVV10's structures: the perfect supercell at its one k-point, and the crystal's own cell on a k-mesh. Having only one k-point shifts that level, usually downwards through the exact exchange, and counting the step from it cancels that error. DD-RSH-CAM's share of exact exchange falls from 100% at short range to 11% at long range, which is the inverse of the crystal's electronic permittivity, and is half way between at 0.4 Å. In our tests DD-RSH-CAM gives Cu₂O its measured gap, but makes those of CuCl, CuBr and CuI 0.5 to 0.8 eV too wide.", "As the Fermi level rises through the gap, the defect's charge goes from +2 to 0. (+2/0) lies 0.87 eV above the valence-band top and 0.35 eV below the conduction-band bottom. It takes more than one electron at once (negative U), and there the charge +1 lies 0.28 eV higher by a hydrogen-like estimate. No negative state was found to be stable in the gap.", "Counting from the valence-band top, the study from r²SCAN+rVV10's energies, in HSE06's gap of 1.0 eV, has (+2/0) at 0.67 eV. That puts (+2/0) 0.34 eV below HSE06's conduction-band bottom.", "At a charge of +2, one Cu atom nearby moves 1.1 Å away from the site, and then has 2 Se at 2.41 Å, 2 Te at 2.53 to 2.79 Å and 2 Sc at 2.88 Å. At a charge of 0, its nearest Cu (at first 2.59 Å away) moves about 0.75 Å inwards, and its 2 nearest Sc (at first 2.93 Å away) move about 0.05 Å inwards.", "No run was made at a negative charge, since the search stops where PBEsol shows no level of the defect's own for more electrons, so such a state isn't ruled out."]}, "run_times": {"this_property": ["Our DFT code, r²SCAN DFPT permittivity and Born charges with their ground state (12 atoms, 96 k-points, 324-point k-mesh for the density and further k-points of its own for the field's response): 2.6 min on 16 vCPUs (AMD EPYC).", "Our DFT code, RPA@r²SCAN dielectric matrix at one q-point with its ground state (12 atoms, 3 k-points, 1,351 empty bands, 150 eV screening cutoff): 31 s on 16 vCPUs (AMD EPYC).", "Our DFT code, DD-RSH-CAM single point (12 atoms, 81 k-points): 2.6 min on 16 vCPUs (AMD EPYC).", "Our DFT code, DD-RSH-CAM's screened stand-in single point with band energies (12 atoms, 81 k-points, bands at 1 k-point): 3.5 min on 16 vCPUs (AMD EPYC).", "Our DFT code, r²SCAN single point, 2 runs (12 atoms): 16 s (48 k-points) and 30 s (144 k-points) on 4 vCPUs (AMD EPYC).", "Our DFT code, r²SCAN single point with band energies (12 atoms, 96 k-points, bands at 99 k-points): 16 s on 16 vCPUs (AMD EPYC).", "Our DFT code, r²SCAN single point with band energies (12 atoms, 96 k-points, bands at 8 k-points): 22 s on 4 vCPUs (AMD EPYC).", "Our DFT code, HSE06 single point with band energies (12 atoms, 81 k-points, bands at 1 k-point): 3.4 min on 16 vCPUs (AMD EPYC).", "Our DFT code, HSE06 single point (12 atoms, 81 k-points): 3.7 min on 16 vCPUs (AMD EPYC).", "Our DFT code, r²SCAN single point with band energies (12 atoms, 81 k-points, bands at 4 k-points): 14 s on 4 vCPUs (Intel Xeon).", "Our DFT code, r²SCAN DFPT Γ-point phonons, permittivity and Born charges with their ground state (12 atoms, 96 k-points, 324-point k-mesh for the density and further k-points of its own for the field's response): 3.1 min on 16 vCPUs (AMD EPYC).", "pydefect, finite-size charge corrections, 6 runs: 2 to 3 s each on 4 vCPUs (AMD EPYC), summing to 17 s.", "Our DFT code, DD-RSH-CAM single point of the perfect supercell for the step to the valence-band top (48 atoms, 1 k-point): 88 s on 16 vCPUs (Intel Xeon).", "Our DFT code, DD-RSH-CAM single point with band edges for the step to the valence-band top (12 atoms, 72 k-points): 1.9 min on 16 vCPUs (Intel Xeon).", "Its runs, timed or not, include those on the perfect crystal, and the semilocal search for the defect's structures."]}}